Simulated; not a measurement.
{"formula": "K3NaOs2O8", "space_group": "P-3m1", "property": "Mössbauer parameters", "of": {"nucleus": "189Os"}, "method": {"name": "r²SCAN", "program": "dft", "known_error": "These runs use the DFT code's usual PAW data, as the ground state did."}, "notes": ["The parameters are for atoms at rest. Velocities are for the γ ray of 36.2 keV. The coupling is eQVzz, for the ground level's tabulated quadrupole moment Q of +860 mb (Stone, IAEA, INDC(NDS)-0833, 2021).", "The hyperfine field rests on the calculated magnetic order, leaves out its orbital and dipolar parts, which can be as large, and isn't given as a value. It has hardly been tested at this nucleus, and may be several times off.", "The isomer shift is against a source of ¹⁸⁹Ir, from the density at the nucleus by a straight line that is fitted to the measured shifts of 5 sites. So few sites, none of them in an alloy, make the known error itself unsure, and three of them are complex ions, which we calculated in salts of our own choice. We haven't compared this nucleus's calculated couplings with measured ones.", "Spin–orbit coupling is left out, which can move the gradients at and beside Os. In our tests it moved some heavy elements' by next to nothing, and Bi's in Bi₂Se₃ by over half.", "The gradients are those of the magnetic state, whose order, uneven filling of the orbitals or slight distortion can give a site a gradient or an asymmetry that the structure's symmetry forbids.", "The gradient at Os depends on how its open d shell is filled, which spin–orbit coupling, left out here, can change. In our tests on four salts of Fe with nearly degenerate d orbitals, the splittings were mostly 1.6 to 3 times too large.", "The remaining notes are on the crystal's structure and ground state.", "With spin–orbit coupling a gap in r²SCAN is usually too narrow, so it needn't be nearer the real one than the gap without.", "The magnetic orders were compared without spin–orbit coupling, which is strong on Os, and can change which is lowest.", "r²SCAN can choose the wrong magnetic order, or give one to a crystal that really has none."], "caution": "The crystal's structure or ground state is in some doubt; see the notes after the results.", "values": {"sites": {"Os": {"isomer_shift_mm_per_s": -1.58, "quadrupole_coupling_mm_per_s": -3.36, "Vzz_1e21_V_per_m2": -4.72, "asymmetry": 0.01, "Vzz_axis": "along c (towards a neighbouring O)", "contact_hyperfine_field_T": null}}}, "structure": {"cell": {"a": 5.94, "c": 7.673}, "sites": [["K", "1a", 0, 0, 0], ["K", "2d", "1/3", "2/3", 0.3568], ["Na", "1b", 0, 0, 0.5], ["Os", "2d", "1/3", "2/3", 0.7953], ["O", "2d", "1/3", "2/3", 0.0256], ["O", "6i", 0.1744, 0.8256, 0.6973]], "relaxed_in": "r²SCAN", "starting_structure": "a calculated one, made by putting other elements into a structure from the Materials Project or the Crystallography Open Database and relaxing it with the learned potential PET-OMat"}, "ground_state": {"method": "r²SCAN", "program": "dft", "energy_above_hull_meV_per_atom": 62, "magnetic_order": "antiferromagnetic"}, "notes_on_the_results": {"notes": ["At Os the calculation gives a contact hyperfine field of size 67.0 T.", "By Löwdin's projections in the DFT code, Os's d orbitals hold 5.73 electrons, and dxy + dx²−y² − (dxz + dyz)/2 − dz² is +0.23, with z along the axis of Vzz. These counts move charge from anions to cations, so they compare only between sites with like neighbours, and to about 0.03 electron. A positive imbalance makes Vzz more positive, but uneven p orbitals, which aren't counted, often outweigh it.", "The remaining notes are on the crystal's structure and ground state.", "Without a U, the gap in r²SCAN of a compound with moments on an open d shell can be several times too narrow."]}, "run_times": {"this_property": ["r²SCAN single point with electric field gradients (28 atoms, 144 k-points, spin-polarised): 78 s on 16 vCPUs (Intel Xeon).", "r²SCAN single point (28 atoms, 144 k-points, spin-polarised): 21 s on 16 vCPUs (AMD EPYC).", "Together these used 26 vCPU-minutes."]}}